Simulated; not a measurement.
{"formula": "Ag2Cl2F", "space_group": "Cc", "property": "plasma frequency and Fermi velocity", "method": {"name": "r²SCAN", "program": "The DFT code and BoltzTraP2 26.3.1", "known_error": "In our tests on 28 metals, its plasma frequencies missed the measured ones by 13% in the median and were mostly too high, most of all in the magnets Fe and FeSn, at 1.7 and 2.6 times the measured."}, "notes": ["BoltzTraP2 interpolated the bands from 296 irreducible k-points. The sums over the Fermi surface are at 300 K, without spin–orbit coupling. The plasma frequency is Drude's, unscreened. All electrons are taken to have one mean free path λ, which isn't calculated. Correlations that make electrons heavier are left out.", "These are the figures of the magnetic order that is given, and can change much with that order.", "The remaining notes are on the crystal's structure and ground state.", "Without a U, r²SCAN can turn an insulating oxide or halide with moments into a metal.", "r²SCAN can give a metal moments that are too large, or that the real one lacks, and can choose the wrong order."], "structure": {"cell": {"a": 10.898, "b": 6.343, "c": 6.901, "beta": 122.31}, "sites": [["Ag", "4a", 0, 0.2, 0], ["Ag", "4a", 0.2011, 0.2653, 0.577], ["Cl", "4a", 0.1064, 0.4129, 0.8108], ["Cl", "4a", 0.266, 0.0806, 0.3033], ["F", "4a", 0.4486, 0.4066, 0.7531]], "relaxed_in": "r²SCAN", "starting_structure": "a calculated one from the Alexandria database"}, "values": {"plasma_frequency_eV": 1.62, "rms_fermi_velocity_1e5_m_per_s": 1.94, "resistivity_times_mean_free_path_1e-16_ohm_m2": 39.5, "lowest_plasma_frequency_eV": 1.2, "highest_plasma_frequency_eV": 1.99, "resistivity_times_mean_free_path_along_best_axis_1e-16_ohm_m2": 29.1, "resistivity_times_mean_free_path_along_worst_axis_1e-16_ohm_m2": 70.8, "spin_polarisation_of_current_percent": -24}, "ground_state": {"method": "r²SCAN", "program": "dft", "energy_above_hull_meV_per_atom": 36, "magnetic_order": "ferromagnetic"}, "notes_on_the_results": {"notes": ["The plasma frequency is 1.99 eV at 10° from c, 1.55 along b and 1.20 at 10° from the normal to the bc plane, with a root mean square of 1.62.", "The resistivity times λ is 29.1 × 10⁻¹⁶ Ω m² at 9° from c, 36.5 along b and 70.8 at 9° from the normal to the bc plane, with a harmonic mean of 39.5.", "The mean plasma frequency is 1.00 eV for the majority spin and 1.27 eV for the minority spin, which add in squares. In these sums the two spins have 0.17 and 0.37 states per eV and atom, with root-mean-square velocities of 2.15 and 1.83 × 10⁵ m/s. With one relaxation time, the current's spin polarisation is 24%, in favour of the minority spin."]}, "run_times": {"this_property": ["r²SCAN single point with band energies, 3 runs (10 atoms, 8×8×8 k-mesh, spin-polarised): from 70 s (bands at 114 k-points) to 1.8 min (bands at 296 k-points) on 16 vCPUs (Intel Xeon), summing to 4.6 min.", "BoltzTraP2, band interpolation and Boltzmann transport, 2 runs (10 atoms, 7 bands): 4 s (114 irreducible k-points) and 4 s (296 irreducible k-points) on 4 vCPUs (Intel Xeon).", "Together these used 74 vCPU-minutes."]}}